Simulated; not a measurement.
{"material": "P6₃/mcm Hf₅Si₃(10-11) on I4/mmm ZrAl₃(101)", "family": "joints between two conductors", "design": {"substrate": "ZrAl3", "film": "Hf5Si3", "fit": 1}, "method": "One abrupt interface between two stoichiometric slabs in vacuum, at 0 K, with the film strained to the substrate. Indices are on the axes of each space group's standard setting. Each crystal was relaxed beforehand in r²SCAN+rVV10 in VASP. The learned potential PET-MAD ranked its faces and endings, and with D3 chose the arrangement, and but for magnetic metals and some other magnets set the film's thinning and inner displacements and each slab's far face, which DFT holds as they are. r²SCAN+rVV10 in our DFT code (PAW, 480 eV, dipole correction) relaxed up to 6 Å on each side of the interface, and the same atoms of each slab alone, for up to three pairs of endings. The values are those of the pair with the highest work of separation less the cost of its two cuts, which is the potential's less what the bare slabs gain in DFT.", "check_against_measurements": {"summary": "The works were compared with published values for 30 pairs. The 6 pairs of solid elements, whose values rest on estimated surface energies, were 0.27 J/m² off (root mean square), but the 24 of a metal on a carbide, nitride or boride, mostly measured as liquid drops and then raised by 28% (the median by which the solid metals' calculated surface energies exceed their liquids' measured surface tensions), were 1.3 J/m² too high on average, and their differences hardly beat predicting none (1.15 against 1.26 J/m²). The work functions of 41 faces, nearly all of elements, were 0.31 eV off, and 0.11 eV too low on average. Works between other compounds, and the distance, are unchecked. About a fifth of the library was added after this comparison: most of its magnets, ordered alloys and semimetals, every crystal of over 24 atoms, and those with Pr, Nd or a noble gas.", "properties": {"work of separation": {"bar": "missed, with an error in a change of 1.18 J/m², against a bar of 0.45 and 1.44 for predicting no change", "least_change_taken_as_resolved": "1.45 J/m²"}, "contact potential": {"bar": "missed, with an error in a change of 0.41 eV, against a bar of 0.30 and 0.82 for predicting no change", "least_change_taken_as_resolved": "0.45 eV"}}}, "warnings": ["Nothing tests how far the two crystals would react in time, or whether this interface could be grown. Other faces, endings or oxygen contents can give very different values."], "caution": "Some of these results are doubtful; see the notes after them.", "substrate": {"formula": "ZrAl3", "space_group": "I4/mmm", "lattice_lengths_A": [3.994, 3.994, 17.179], "face": "(101)", "cells_in_the_ending": 1, "outer_planes_before_relaxing": "Al, Al at 0.5 Å, Al at 1.0 Å, Zr at 1.5 Å", "on_the_relaxed_bare_face": "each element's outermost atom lies at a depth of 0.0 Å for Al and 1.5 Å for Zr", "bare_work_function_eV": 4.38}, "film": {"formula": "Hf5Si3", "space_group": "P6_3/mcm", "lattice_lengths_A": [7.846, 7.846, 5.456], "face": "(10-11)", "cells_in_the_ending": 1, "outer_planes_before_relaxing": "HfSi, Hf₂ at 0.7 Å, HfSi at 1.4 Å, HfSi at 1.8 Å", "on_the_relaxed_bare_face": "each element's outermost atom lies at a depth of 0.0 Å for Hf and 0.2 Å for Si", "note": "The lattice lengths are the unstrained crystal's, and the bare levels the strained film's.", "bare_work_function_eV": 3.7}, "fit": "2 cells of Hf₅Si₃(10-11) on 4 of ZrAl₃(101), with [1-210] along [010], in 140.9 Å² and 192 atoms; the film is strained by +1.8% and +1.2% in the plane and −0.8% along its normal", "values": {"work_of_separation_J_per_m2": 3.26, "shortest_distance_across_A": 2.48, "contact_potential_eV": -0.68}, "standard_errors": {}, "definitions": {"work_of_separation_J_per_m2": "The energy to part the interface into two relaxed slabs, with the film still strained.", "shortest_distance_across_A": "The shortest distance between an atom of the substrate and one of the film.", "contact_potential_eV": "The film's work function less the substrate's, on the bare faces that join."}, "search": ["the learned potential PET-MAD, with D3's dispersion, relaxed 126 placings of 9 pairs of endings, and has a work of separation of 3.52 J/m² for this one", "ZrAl₃ ends, before relaxing and in one cell of its face, in Al, Al at 0.5 Å, Al at 1.0 Å, Zr at 1.5 Å", "Hf₅Si₃ ends, before relaxing and in one cell of its face, in HfSi, Hf₂ at 0.7 Å, HfSi at 1.4 Å, HfSi at 1.8 Å"], "other_endings": ["in the same DFT with Hf₅Si₃ ending in HfSi, HfSi at 0.4 Å, Hf₂ at 1.1 Å, HfSi at 1.7 Å, which ranks 0.14 J/m² behind: contact potential −0.44 eV and work of separation 3.12 J/m², with a bare work function of 3.94 eV for Hf₅Si₃ and Si–Al nearest across (its joined cell's furthest atom, of Al, moved 1.63 Å; less sure, for a rearranged joined cell)", "in the same DFT with Hf₅Si₃ ending in Hf, HfSi at 0.6 Å, HfSi at 1.1 Å, HfSi at 1.5 Å (the cut goes through a plane of Hf₂, and leaves it partly filled, with Hf), which ranks 0.15 J/m² behind: contact potential −0.64 eV and work of separation 3.12 J/m², with a bare work function of 3.74 eV for Hf₅Si₃ and Si–Al nearest across (its joined cell's furthest atom, of Al, moved 1.74 Å; less sure, for a rearranged joined cell)"], "bonding": "shortest distance across 2.48 Å (Si–Al, the film's atom first); contacts within 1.17 times their covalent radii and 0.7 Å of both atoms' shortest: Si–Al 4.3 per nm² at 2.48–2.70 Å, Hf–Al 24.1 per nm² at 2.65–3.25 Å, Si–Zr 2.1 per nm² at 2.70–2.93 Å, Hf–Zr 3.5 per nm² at 3.02–3.55 Å", "structure": {"cell_A": [[-7.988, 0.0, 0.0], [0.0, -17.637, 0.0], [0.0, 0.0, 38.4]], "symbols": "Al Al Zr Al Zr Al Al Al Al Al Zr Al Zr Al Al Al Al Al Zr Al Zr Al Al Al Al Al Zr Al Zr Al Al Al Al Al Zr Al Zr Al Al Al Al Al Zr Al Zr Al Al Al Al Al Zr Al Zr Al Al Al Al Al Zr Al Zr Al Al Al Al Al Zr Al Zr Al Al Al Al Al Zr Al Zr Al Al Al Al Al Zr Al Zr Al Al Al Al Al Zr Al Zr Al Al Al Hf Si Hf Si Hf Hf Si Hf Hf Si Hf Si Hf Hf Si Hf Hf Si Hf Si Hf Hf Si Hf Hf Si Hf Si Hf Hf Si Hf Hf Si Hf Si Hf Hf Si Hf Hf Si Hf Si Hf Hf Si Hf Hf Si Hf Si Hf Hf Si Hf Hf Si Hf Si Hf Hf Si Hf Hf Si Hf Si Hf Hf Si Hf Hf Si Hf Si Hf Hf Si Hf Hf Si Hf Si Hf Hf Si Hf Hf Si Hf Si Hf Hf Si Hf", "substrate_atoms": 96, "positions_from_the_learned_potential_A": [[-4.0, -2.8, 7.29], [-5.99, -1.3, 7.9], [-5.99, -8.15, 8.26], [-3.99, -6.14, 8.48], [-5.99, -4.1, 9.04], [-4.0, -1.91, 9.79], [-3.99, -8.56, 10.18], [-5.99, -6.52, 10.55], [-3.99, -4.49, 11.03], [-5.99, -2.39, 11.6], [-3.99, -0.17, 12.11], [-3.99, -7.01, 12.55], [-6.03, -5.03, 12.98], [-4.0, -2.84, 13.61], [-6.0, -0.71, 14.08], [-6.07, -7.47, 14.57], [-4.08, -5.64, 14.85], [-6.22, -3.23, 15.35], [-3.91, -1.03, 16.02], [-4.06, -7.9, 16.47], [-6.0, -5.86, 17.07], [-4.04, -3.8, 16.58], [-5.75, -2.37, 17.85], [-5.74, -8.56, 18.54], [-0.0, -2.8, 7.29], [-2.0, -1.3, 7.9], [-2.0, -8.15, 8.26], [-0.0, -6.14, 8.48], [-2.0, -4.1, 9.04], [-0.0, -1.91, 9.79], [-0.0, -8.56, 10.18], [-2.0, -6.52, 10.55], [-0.0, -4.49, 11.03], [-2.0, -2.39, 11.6], [-7.99, -0.17, 12.11], [-0.0, -7.01, 12.55], [-1.99, -5.02, 13.01], [-0.02, -2.79, 13.45], [-1.94, -0.77, 14.04], [-1.99, -7.47, 14.51], [-7.97, -5.37, 15.01], [-1.8, -3.16, 15.5], [-7.95, -0.99, 16.24], [-0.05, -7.79, 16.53], [-2.12, -5.78, 16.77], [-0.04, -3.76, 17.58], [-1.66, -17.5, 18.45], [-2.47, -7.85, 18.62], [-2.0, -11.62, 7.29], [-4.0, -10.12, 7.9], [-4.0, -16.96, 8.26], [-2.0, -14.96, 8.48], [-3.99, -12.92, 9.04], [-2.0, -10.73, 9.79], [-2.0, -17.38, 10.18], [-4.0, -15.34, 10.55], [-2.0, -13.31, 11.03], [-4.0, -11.21, 11.6], [-2.0, -8.98, 12.11], [-2.0, -15.83, 12.55], [-3.97, -13.86, 12.95], [-1.96, -11.61, 13.42], [-4.0, -9.48, 14.07], [-3.97, -16.27, 14.48], [-1.99, -14.15, 15.0], [-3.85, -12.06, 15.16], [-2.03, -9.81, 16.1], [-1.97, -16.58, 16.14], [-3.95, -14.74, 16.97], [-1.37, -12.08, 17.75], [-3.9, -11.86, 17.66], [-4.4, -17.59, 18.76], [-5.99, -11.62, 7.29], [-0.0, -10.12, 7.9], [-0.0, -16.96, 8.26], [-5.99, -14.96, 8.48], [-0.0, -12.92, 9.04], [-5.99, -10.73, 9.79], [-5.99, -17.38, 10.18], [-0.0, -15.34, 10.55], [-5.99, -13.31, 11.03], [-0.0, -11.21, 11.6], [-5.99, -8.98, 12.11], [-5.99, -15.83, 12.55], [-0.01, -13.85, 12.98], [-6.02, -11.67, 13.57], [-0.02, -9.52, 14.08], [-7.95, -16.29, 14.5], [-5.95, -14.51, 14.83], [-0.17, -12.02, 15.39], [-5.99, -9.94, 16.05], [-5.89, -16.71, 16.36], [-7.96, -14.73, 16.94], [-5.97, -12.75, 16.55], [-0.39, -9.45, 18.61], [-7.0, -16.82, 18.65], [-4.33, -7.34, 30.81], [-1.7, -6.93, 31.11], [-2.54, -4.37, 30.79], [-4.14, -2.25, 30.5], [-1.78, -1.38, 29.69], [-7.58, -5.9, 29.9], [-5.0, -5.06, 29.56], [-6.68, -2.69, 29.6], [-4.72, -0.04, 29.13], [-7.48, -0.18, 28.88], [-2.6, -6.21, 28.62], [-1.01, -3.87, 28.63], [-3.57, -3.22, 27.88], [-5.58, -7.56, 27.94], [-0.17, -6.88, 27.36], [-6.59, -4.48, 27.32], [-0.56, -1.89, 26.87], [-5.74, -1.83, 27.0], [-6.57, -16.82, 26.51], [-4.17, -5.68, 26.42], [-1.59, -4.97, 25.85], [-3.6, -0.52, 25.86], [-1.03, -17.42, 25.27], [-6.59, -6.26, 25.16], [-4.63, -3.61, 24.8], [-7.46, -3.61, 24.8], [-6.59, -0.95, 24.45], [-1.01, -7.47, 24.29], [-3.58, -6.7, 23.73], [-1.6, -2.28, 23.74], [-4.17, -1.53, 23.14], [-2.6, -16.84, 23.05], [-0.52, -5.37, 22.7], [-5.7, -5.38, 22.64], [-6.59, -2.76, 22.34], [-0.17, -0.36, 22.27], [-5.61, -17.27, 21.55], [-3.59, -4.02, 21.6], [-1.07, -3.28, 21.12], [-2.58, -0.94, 20.92], [-4.5, -7.07, 20.64], [-7.3, -7.11, 20.52], [-6.42, -4.49, 20.01], [-4.99, -2.08, 20.29], [-7.7, -1.56, 19.68], [-1.35, -5.52, 19.67], [-3.91, -5.04, 18.94], [-2.56, -2.67, 18.58], [-0.33, -16.16, 30.81], [-5.7, -15.75, 31.11], [-6.53, -13.19, 30.79], [-0.15, -11.07, 30.5], [-5.78, -10.2, 29.69], [-3.59, -14.72, 29.9], [-1.01, -13.87, 29.56], [-2.69, -11.5, 29.6], [-0.73, -8.86, 29.13], [-3.48, -9.0, 28.88], [-6.6, -15.03, 28.62], [-5.01, -12.69, 28.63], [-7.57, -12.03, 27.88], [-1.58, -16.38, 27.94], [-4.16, -15.7, 27.36], [-2.6, -13.3, 27.32], [-4.56, -10.71, 26.87], [-1.75, -10.65, 27.0], [-2.58, -8.0, 26.51], [-0.17, -14.5, 26.42], [-5.59, -13.79, 25.85], [-7.6, -9.34, 25.86], [-5.03, -8.6, 25.27], [-2.6, -15.08, 25.16], [-0.63, -12.43, 24.8], [-3.47, -12.43, 24.8], [-2.6, -9.77, 24.45], [-5.02, -16.28, 24.31], [-7.6, -15.53, 23.74], [-5.57, -11.06, 23.76], [-0.16, -10.33, 23.17], [-6.56, -8.02, 23.05], [-4.53, -14.19, 22.7], [-1.74, -14.19, 22.68], [-2.58, -11.57, 22.35], [-4.11, -9.17, 22.27], [-1.53, -8.44, 21.54], [-7.5, -12.86, 21.85], [-4.99, -12.09, 21.09], [-6.53, -9.77, 20.96], [-0.64, -15.87, 20.71], [-3.42, -15.9, 20.56], [-2.78, -13.33, 20.0], [-0.92, -11.14, 20.33], [-3.51, -10.15, 19.7], [-5.67, -14.53, 19.72], [-0.19, -13.64, 19.39], [-6.49, -11.6, 18.87]], "relaxed_positions_A": [[-4.0, -2.8, 7.29], [-5.99, -1.3, 7.9], [-5.99, -8.15, 8.26], [-3.99, -6.14, 8.48], [-5.99, -4.1, 9.04], [-4.0, -1.91, 9.79], [-3.99, -8.56, 10.18], [-5.99, -6.52, 10.55], [-3.99, -4.49, 11.03], [-5.99, -2.39, 11.6], [-3.99, -0.17, 12.11], [-3.99, -7.01, 12.55], [-6.03, -5.02, 12.98], [-3.99, -2.85, 13.6], [-5.99, -0.74, 14.07], [-6.06, -7.46, 14.57], [-4.07, -5.59, 14.86], [-6.19, -3.26, 15.36], [-3.89, -1.02, 16.04], [-4.06, -7.91, 16.48], [-5.98, -5.9, 17.1], [-4.09, -3.8, 16.71], [-5.76, -2.2, 17.85], [-5.67, -8.59, 18.58], [-0.0, -2.8, 7.29], [-2.0, -1.3, 7.9], [-2.0, -8.15, 8.26], [-0.0, -6.14, 8.48], [-2.0, -4.1, 9.04], [-0.0, -1.91, 9.79], [-0.0, -8.56, 10.18], [-2.0, -6.52, 10.55], [0.0, -4.49, 11.03], [-2.0, -2.39, 11.6], [-7.99, -0.17, 12.11], [0.0, -7.01, 12.55], [-1.99, -5.01, 13.01], [-0.02, -2.81, 13.46], [-1.95, -0.78, 14.04], [-2.0, -7.46, 14.52], [-7.99, -5.35, 15.02], [-1.84, -3.19, 15.5], [-7.97, -1.01, 16.23], [-0.07, -7.78, 16.54], [-2.13, -5.78, 16.81], [0.01, -3.78, 17.56], [-1.61, -17.55, 18.47], [-2.45, -7.86, 18.62], [-2.0, -11.62, 7.29], [-4.0, -10.12, 7.9], [-4.0, -16.96, 8.26], [-2.0, -14.96, 8.48], [-3.99, -12.92, 9.04], [-2.0, -10.73, 9.79], [-2.0, -17.38, 10.18], [-4.0, -15.34, 10.55], [-2.0, -13.31, 11.03], [-4.0, -11.21, 11.6], [-2.0, -8.98, 12.11], [-2.0, -15.83, 12.55], [-3.98, -13.85, 12.95], [-1.98, -11.6, 13.41], [-4.01, -9.48, 14.08], [-3.97, -16.27, 14.48], [-2.0, -14.16, 15.0], [-3.84, -12.08, 15.18], [-2.04, -9.81, 16.12], [-1.98, -16.57, 16.19], [-4.01, -14.74, 16.98], [-1.32, -12.06, 17.78], [-3.88, -11.87, 17.68], [-4.34, -17.57, 18.79], [-5.99, -11.62, 7.29], [-0.0, -10.12, 7.9], [-0.0, -16.96, 8.26], [-5.99, -14.96, 8.48], [-0.0, -12.92, 9.04], [-5.99, -10.73, 9.79], [-5.99, -17.38, 10.18], [-0.0, -15.34, 10.55], [-5.99, -13.31, 11.03], [-0.0, -11.21, 11.6], [-5.99, -8.98, 12.11], [-5.99, -15.83, 12.55], [-0.01, -13.84, 12.98], [-6.01, -11.67, 13.57], [-0.03, -9.52, 14.08], [-7.97, -16.29, 14.5], [-5.97, -14.48, 14.84], [-0.19, -12.04, 15.35], [-6.04, -9.9, 16.09], [-5.91, -16.73, 16.34], [-7.95, -14.71, 16.96], [-6.0, -12.71, 16.55], [-0.33, -9.48, 18.6], [-6.96, -16.83, 18.66], [-4.3, -7.35, 30.86], [-1.68, -6.94, 31.16], [-2.52, -4.38, 30.84], [-4.12, -2.26, 30.55], [-1.76, -1.39, 29.74], [-7.56, -5.92, 29.95], [-4.98, -5.07, 29.61], [-6.66, -2.7, 29.65], [-4.7, -0.06, 29.18], [-7.45, -0.19, 28.93], [-2.58, -6.22, 28.67], [-0.99, -3.89, 28.67], [-3.55, -3.23, 27.93], [-5.55, -7.57, 27.99], [-0.14, -6.89, 27.4], [-6.57, -4.49, 27.37], [-0.54, -1.9, 26.91], [-5.72, -1.84, 27.05], [-6.55, -16.83, 26.56], [-4.14, -5.69, 26.47], [-1.57, -4.98, 25.9], [-3.58, -0.53, 25.91], [-1.01, -17.43, 25.32], [-6.57, -6.27, 25.21], [-4.6, -3.62, 24.85], [-7.44, -3.62, 24.85], [-6.57, -0.96, 24.5], [-1.0, -7.48, 24.32], [-3.56, -6.7, 23.8], [-1.58, -2.29, 23.79], [-4.15, -1.54, 23.17], [-2.57, -16.86, 23.1], [-0.51, -5.35, 22.76], [-5.67, -5.39, 22.68], [-6.55, -2.77, 22.37], [-0.15, -0.38, 22.3], [-5.58, -17.3, 21.57], [-3.57, -4.04, 21.64], [-1.04, -3.28, 21.18], [-2.56, -0.92, 20.94], [-4.49, -7.06, 20.69], [-7.27, -7.12, 20.52], [-6.39, -4.49, 20.04], [-4.95, -2.09, 20.3], [-7.68, -1.58, 19.73], [-1.31, -5.52, 19.7], [-3.89, -5.05, 18.97], [-2.48, -2.7, 18.61], [-0.31, -16.17, 30.86], [-5.67, -15.76, 31.16], [-6.51, -13.2, 30.84], [-0.12, -11.08, 30.55], [-5.75, -10.21, 29.74], [-3.57, -14.73, 29.95], [-0.98, -13.88, 29.61], [-2.66, -11.52, 29.65], [-0.7, -8.87, 29.18], [-3.46, -9.01, 28.93], [-6.57, -15.04, 28.67], [-4.98, -12.7, 28.67], [-7.54, -12.04, 27.93], [-1.56, -16.39, 27.99], [-4.14, -15.71, 27.4], [-2.57, -13.31, 27.37], [-4.54, -10.72, 26.91], [-1.73, -10.66, 27.05], [-2.56, -8.01, 26.56], [-0.15, -14.51, 26.47], [-5.56, -13.8, 25.9], [-7.57, -9.35, 25.91], [-5.0, -8.61, 25.32], [-2.57, -15.09, 25.21], [-0.61, -12.44, 24.85], [-3.45, -12.44, 24.85], [-2.57, -9.78, 24.5], [-5.0, -16.29, 24.34], [-7.57, -15.53, 23.79], [-5.55, -11.08, 23.81], [-0.14, -10.33, 23.21], [-6.54, -8.02, 23.08], [-4.52, -14.18, 22.77], [-1.72, -14.19, 22.74], [-2.54, -11.57, 22.37], [-4.08, -9.2, 22.3], [-1.5, -8.44, 21.54], [-7.48, -12.86, 21.9], [-4.97, -12.07, 21.16], [-6.52, -9.77, 21.0], [-0.64, -15.87, 20.74], [-3.4, -15.9, 20.6], [-2.77, -13.34, 20.0], [-0.87, -11.2, 20.32], [-3.45, -10.17, 19.72], [-5.68, -14.53, 19.83], [-0.18, -13.63, 19.42], [-6.41, -11.64, 18.94]], "largest_force_eV_per_A": 0.032}, "notes_on_the_results": {"warnings": ["The joined cell has rearranged, moving an atom of Al in ZrAl₃ by 1.9 Å, and another search could end elsewhere."]}, "run_times": ["structure search with the learned potential PET-MAD and D3 (192 atoms): 999 s on 16 vCPUs (AMD EPYC).", "r²SCAN+rVV10 relaxation of a slab in our DFT code, 7 runs (96 to 192 atoms): 162 to 1,256 s each on 16 vCPUs (Intel Xeon).", "r²SCAN+rVV10 single point of a slab in our DFT code, 7 runs (96 to 192 atoms): 89 to 664 s each on 16 vCPUs (AMD EPYC, Intel Xeon)."]}